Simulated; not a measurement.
{"what": "The least recoil energy that knocks Si off a surface, as in sputtering and in the ion step of plasma atomic layer etching", "surface": "Si(100)-(2×1), with one Br on each dimer atom", "kick": "It's given to the Si atom, along the outward normal.", "series": "Other records change the material, its ending, the modifier, its coverage, the kicked atoms or the angle.", "method": "Born–Oppenheimer molecular dynamics in plane-wave PAW DFT, with r²SCAN in VASP, a cutoff of 400 eV and no dipole correction. It has a shifted 2×2 mesh, Gaussian smearing of 0.08 eV, whose free energy it follows, and the PAW files Br, H and Si.", "search": "The kicked atoms are given one common velocity, and the rest start still, at 0 K. Velocity Verlet moves them on VASP's forces, with no thermostat and a time step that keeps each move under about 0.1 Å. As bonds stretch, the electrons are solved again from spin-polarised starts, and a lower state is taken. A trial near the threshold then goes back to about where that state became the lower. The energy that it still gains is added to the outward motion of the kicked atoms and their ligands. A trial ends once the leading atom has turned back, or has come clear, with whatever it carries, by 2.5 Å more than the covalent radii's sum and at least 4 Å, or by 0.8 Å less once it's over the whole slab and pulled by under 0.2 eV/Å. One that does neither in 1.6 ps or 700 steps, or that nears the slab's next image, counts as not leaving. One that is clear counts as leaving if it has energy to spare. That is its kinetic energy along the normal, less the binding that remains and the numerical drift of the total energy, of which a hot molecule, or one with atoms that weren't kicked, is charged only its rise's share. The binding comes from the slab and the fragment calculated apart, each neutral and as it stands. Kicks are tried until one that takes it off and one that doesn't lie within 6%. That assumes that a stronger kick never does less, which can fail where the atom runs into others or can take them with it. Where that seemed likely, a weaker kick was tried too.", "limits": "This is one site and one direction, and counts only the first flight. What leaves is taken to be neutral, and the electrons stay in their lowest state that was found. Their total spin is free to change, which a real flight may be too quick for, and would then cost more. There are no vibrations, which would spread the threshold, and no spin–orbit coupling, which would lower it for a heavy open-shell atom. It isn't the ion energy at which sputtering begins, since an ion passes on only part of its energy, and that has to be turned outwards.", "check_against_measurements": "Three thresholds in r²SCAN were checked against electron-beam damage. A threshold's largest part is the energy to free an atom, which was checked by 24 elements' cohesive energies, without zero-point or spin–orbit terms. In r²SCAN those are a mean of 0.36 eV (6%) off, and the differences between elements 0.51 eV (25%), of which 94% have the right sign. The three thresholds meet the marks that were set beforehand, but those differences miss theirs, of 20%, so a comparison between elemental solids is rough. Si's own cohesive energy is 4.67 eV, 0.2% over its sublimation enthalpy at 298 K (CODATA, 1989). Its bonds to other elements weren't checked.", "slab": "Br₈H₁₆Si₅₆, over 118 Å². The slab was cut from the bulk crystal, with 7 atomic layers and an H-capped back. The lowest 2 layers and their H are held. Its lattice is r²SCAN+rVV10's, from our DFT code. Its free atoms were relaxed in r²SCAN in VASP, to a largest force of 0.04 eV/Å.", "threshold_in_r²SCAN": {"eV": 17.1, "between_eV": [17.0, 17.93], "found": "where the spare energy vanishes, by interpolation", "the_Si_leaves_just_above_it_as": "Si", "ratio_to_the_frozen_removal_energy": 1.93, "note": "After a kick of 17.0 eV, Si comes clear, but too slowly along the normal to get away. It then still has 1.9 eV of sideways motion, and wasn't followed further, so it might bounce off, and a kick under this threshold remove it in the end."}, "the_kicked_atoms": {"about": "In r²SCAN, before the kick. Bonds are judged by distance, up to 1.25 times the covalent radii's sum, but none is counted between a compound's cations, and only one for an H on a non-metal.", "kicked_mass_Da": 28.1, "depth_of_the_Si_under_the_highest_atom_Å": 3.31, "bonds_to_the_rest_Å": {"Si–Si": [2.35, 2.35, 2.35, 2.37]}, "in_the_way": "Going straight, a kicked Si would pass 1.92 Å from Br 73. They're 3.83 Å apart at rest, and their covalent radii sum to 2.31. So it probably has to squeeze past, and the threshold may not be a measure of its bonds alone.", "the_slab's_gap_on_these_k_points_eV": 1.52}, "frozen_removal_energy": {"about": "The energy to take the kicked atoms far away with every atom frozen, theirs and the slab's, as single points on the r²SCAN structure. The slab and the free atoms are each neutral, and each the lowest that a few starting spins led to. The other methods start from r²SCAN's electronic states, and only rVV10 has long-range dispersion. Nothing relaxes, so it's more than a desorption energy.", "eV": {"r²SCAN": 8.83, "r²SCAN+rVV10": 9.0, "PBEsol": 8.93, "RPBE": 8.04, "HSE06": 9.0}, "the_methods": "agree that it costs energy", "spread_eV": 0.96, "spread_%_of_r²SCAN's": 10.9, "moments_in_r²SCAN_μB": {"free Si": 2, "the slab that is left": 0.0}}, "trials_in_r²SCAN": [{"kick_eV": 12.66, "outcome": "the Si turned back", "after_fs": 239, "steps_calculated": 88, "highest_rise_Å": 4.37, "gained_by_changes_of_spin_state_eV": 0.01, "drift_of_the_total_energy_%_of_the_kick": -0.6}, {"kick_eV": 15.82, "outcome": "the Si turned back", "after_fs": 170, "steps_calculated": 97, "highest_rise_Å": 5.35, "gained_by_changes_of_spin_state_eV": 0.02, "drift_of_the_total_energy_%_of_the_kick": 0.2}, {"kick_eV": 17.0, "outcome": "Si comes clear, but would fall back", "after_fs": 179, "steps_calculated": 106, "highest_rise_Å": 6.54, "kinetic_energy_along_the_normal_eV": 0.09, "binding_that_remains_eV": 0.18, "spare_eV": -0.1, "gained_by_changes_of_spin_state_eV": 0.02, "drift_of_the_total_energy_%_of_the_kick": 0.0}, {"kick_eV": 17.93, "outcome": "Si leaves", "after_fs": 126, "steps_calculated": 89, "highest_rise_Å": 6.89, "kinetic_energy_along_the_normal_eV": 1.61, "binding_that_remains_eV": 0.21, "spare_eV": 1.45, "gained_by_changes_of_spin_state_eV": 0.02, "drift_of_the_total_energy_%_of_the_kick": -0.2}, {"kick_eV": 19.77, "outcome": "Si leaves", "after_fs": 96, "steps_calculated": 82, "highest_rise_Å": 6.81, "kinetic_energy_along_the_normal_eV": 4.04, "binding_that_remains_eV": 0.3, "spare_eV": 3.7, "gained_by_changes_of_spin_state_eV": 0.03, "drift_of_the_total_energy_%_of_the_kick": 0.2}], "the_slowest_flight_that_left": {"about": "In r²SCAN, after the kick of 17.93 eV. The rise, the kinetic energy and the pull are along the normal, for the centre of mass of the kicked atoms with any ligands that hung on them, less any that have broken away. Their moment is that within the PAW spheres, which hold only part of it.", "columns": ["fs", "rise_Å", "kinetic_energy_eV", "the_cell's_potential_energy_eV", "pull_back_eV_per_Å", "moment_μB"], "rows": [[4.92, 0.54, 16.38, 1.54, 5.08, 0.0], [10.21, 1.07, 13.58, 4.07, 4.5, 0.0], [14.98, 1.52, 12.04, 5.14, 2.71, 0.0], [21.01, 2.05, 10.37, 6.46, 4.14, 0.22], [27.65, 2.57, 7.57, 8.95, 6.36, 0.22], [35.64, 3.08, 4.5, 10.73, 4.82, 0.01], [44.91, 3.55, 3.45, 9.54, 0.26, 0.16], [55.17, 4.05, 3.55, 8.38, -0.01, 0.19], [65.16, 4.54, 3.29, 9.3, 1.01, 0.25], [75.88, 5.03, 2.74, 10.94, 1.16, 0.31], [87.8, 5.52, 2.21, 12.37, 1.03, 0.36], [100.85, 6.01, 1.89, 12.9, 0.46, 0.48], [116.45, 6.55, 1.69, 12.94, 0.28, 0.52]], "hardest_pull_eV_per_Å": 6.49, "at_a_rise_of_Å": 2.66, "as_Si_comes_clear": {"angle_from_the_normal_deg": 42, "kinetic_energy_of_its_sideways_motion_eV": 1.3, "kinetic_energy_of_the_slab_eV": 2.12, "largest_move_of_an_atom_of_the_slab_Å": 1.35}}, "least_energy_of_a_particle_that_could_give_the_kick": {"about": "By the kinematics of one elastic head-on collision, from the r²SCAN threshold. They hold only for one direct hit from behind the atom, as by an electron that has crossed a thin foil, and aren't thresholds for a plasma's ions.", "an_ion_eV": {"He": 39.1, "Ne": 17.5, "Ar": 17.6, "Kr": 22.7, "Xe": 29.4}, "an_electron_keV": 185.0}, "tests_of_the_method": {"The frozen removal energy in r²SCAN on a Γ-centred 3×3 mesh": {"eV": 8.84, "difference_eV": 0.01, "difference_%": 0.1}}, "structure": {"about": "In Å, with atoms counted from 0.", "cell": [[10.872, 0.0, 0.0], [0.0, 10.872, 0.0], [0.0, 0.0, 25.0]], "symbols": ["Si", "Si", "Si", "Si", "Si", "Si", "Si", "Si", "Si", "Si", "Si", "Si", "Si", "Si", "Si", "Si", "Si", "Si", "Si", "Si", "Si", "Si", "Si", "Si", "Si", "Si", "Si", "Si", "Si", "Si", "Si", "Si", "Si", "Si", "Si", "Si", "Si", "Si", "Si", "Si", "Si", "Si", "Si", "Si", "Si", "Si", "Si", "Si", "Si", "Si", "Si", "Si", "Si", "Si", "Si", "Si", "H", "H", "H", "H", "H", "H", "H", "H", "H", "H", "H", "H", "H", "H", "H", "H", "Br", "Br", "Br", "Br", "Br", "Br", "Br", "Br"], "positions": [[5.436, 5.436, 2.927], [8.154, 8.154, 2.927], [5.436, 0.0, 2.927], [8.154, 2.718, 2.927], [0.0, 5.436, 2.927], [2.718, 8.154, 2.927], [0.0, 0.0, 2.927], [2.718, 2.718, 2.927], [9.513, 6.795, 4.286], [1.359, 9.513, 4.286], [9.513, 1.359, 4.286], [1.359, 4.077, 4.286], [4.077, 6.795, 4.286], [6.795, 9.513, 4.286], [4.077, 1.359, 4.286], [6.795, 4.077, 4.286], [8.175, 5.414, 5.642], [0.022, 8.132, 5.642], [8.132, 0.022, 5.642], [10.85, 2.74, 5.643], [2.696, 5.458, 5.642], [5.414, 8.176, 5.643], [2.74, 10.85, 5.642], [5.458, 2.696, 5.642], [1.359, 6.795, 7.077], [4.076, 9.513, 7.077], [1.359, 1.359, 6.922], [4.077, 4.077, 6.921], [6.795, 6.795, 6.922], [9.512, 9.513, 6.921], [6.795, 1.359, 7.077], [9.512, 4.077, 7.077], [0.0, 5.436, 8.474], [2.718, 8.154, 8.475], [0.0, 0.0, 8.243], [2.718, 2.718, 8.243], [5.436, 5.435, 8.243], [8.154, 8.154, 8.243], [5.436, 0.0, 8.474], [8.154, 2.718, 8.475], [4.143, 6.73, 9.724], [6.861, 9.448, 9.724], [4.011, 1.424, 9.724], [6.728, 4.142, 9.724], [9.447, 6.86, 9.724], [1.293, 9.578, 9.725], [9.579, 1.294, 9.724], [1.425, 4.012, 9.724], [3.223, 4.932, 10.933], [5.941, 7.649, 10.933], [2.213, 0.504, 10.933], [4.93, 3.223, 10.934], [7.649, 5.94, 10.933], [10.366, 8.658, 10.934], [8.658, 10.368, 10.933], [0.505, 2.214, 10.933], [4.63, 4.63, 2.004], [6.242, 6.242, 2.004], [7.348, 7.348, 2.004], [8.959, 8.959, 2.004], [4.632, 10.067, 2.0], [6.24, 0.804, 2.0], [7.35, 1.914, 2.0], [8.958, 3.522, 2.0], [0.804, 6.24, 2.0], [10.067, 4.632, 2.0], [3.522, 8.958, 2.0], [1.914, 7.35, 2.0], [0.806, 0.806, 2.004], [10.066, 10.066, 2.004], [1.912, 1.912, 2.004], [3.524, 3.524, 2.004], [2.704, 5.45, 13.029], [5.426, 8.164, 13.031], [2.729, 10.86, 13.03], [5.444, 2.709, 13.033], [8.166, 5.423, 13.03], [0.008, 8.145, 13.033], [8.14, 0.014, 13.03], [10.862, 2.728, 13.031]], "held_atoms": [0, 1, 2, 3, 4, 5, 6, 7, 8, 9, 10, 11, 12, 13, 14, 15, 56, 57, 58, 59, 60, 61, 62, 63, 64, 65, 66, 67, 68, 69, 70, 71], "kicked_atoms": [40], "direction_of_the_kick": [0, 0, 1], "moves_of_over_0.2_Å_by_the_end_of_the_trial_at_17.93_eV": {"Si 27": [0.0, 0.18, 0.19], "Si 28": [-0.18, 0.0, 0.19], "Si 33": [0.22, -0.22, -0.04], "Si 36": [-0.41, 0.41, 0.57], "Si 40": [-2.4, 2.4, 6.89], "Si 45": [0.15, -0.15, -0.04], "Si 48": [0.19, -0.06, 0.17], "Si 49": [0.05, -0.19, 0.17], "Br 72": [-0.48, -0.99, 0.78], "Br 73": [0.99, 0.48, 0.78]}}, "run_times": ["r²SCAN relaxation in VASP (80 atoms): 149 s on 32 vCPUs (AMD EPYC).", "single point in VASP (r²SCAN), 7 runs (79 to 80 atoms): 123 to 1,330 s each on 32 vCPUs (AMD EPYC, Intel Xeon).", "single points of a free atom or molecule in VASP, in several spin states (r²SCAN) (1 atoms): 33 s on 16 vCPUs (AMD EPYC).", "a leg of a r²SCAN trajectory in VASP, 17 runs (80 atoms): 1,301 to 5,276 s each on 32 vCPUs (AMD EPYC, Intel Xeon).", "single points in VASP (r²SCAN, r²SCAN+rVV10, PBEsol, RPBE), 2 runs (79 to 80 atoms): 210 to 345 s each on 32 vCPUs (AMD EPYC, Intel Xeon).", "single points of a free atom or molecule in VASP, in several spin states (r²SCAN, r²SCAN+rVV10, PBEsol, RPBE) (1 atoms): 51 s on 16 vCPUs (AMD EPYC).", "r²SCAN single point in VASP, with Bader's charges by critic2 (80 atoms): 153 s on 32 vCPUs (AMD EPYC).", "single points in VASP (r²SCAN, HSE06), 2 runs (79 to 80 atoms): 698 to 1,716 s each on 32 vCPUs (AMD EPYC, Intel Xeon).", "single points of a free atom or molecule in VASP, in several spin states (r²SCAN, HSE06) (1 atoms): 46 s on 16 vCPUs (AMD EPYC)."]}